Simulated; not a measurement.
{"formula": "SrBi6O4(PO4)4", "space_group": "P-1", "property": "vacancy", "of": {"defect": "Bi vacancy", "site": ["Bi", "2i", 0.1941, 0.6954, 0.6731], "charge": 0}, "method": {"name": "r²SCAN supercell, relaxed in a fixed cell", "program": "dft", "known_error": "In 25 pure metals the vacancy's energy was 0.3 eV from the measured one on average and up to 1.1 eV off, and five vacancies other than O's in compounds with a gap were 0.2 to 1.1 eV too low; no alloy or metallic compound was checked, and of magnetic compounds only two oxides, whose O vacancies were 0.3 and 0.9 eV too high."}, "notes": ["It is in a supercell of 93 atoms that repeats every 10.1 Å.", "In the compound the chemical potential of Bi is at most its element's, and wherever it is lower, the vacancy costs less by as much.", "Only the neutral defect was calculated, though in a crystal with a gap a charged one may cost less.", "An element's sites are numbered in the order in which the structure lists them.", "The values leave out spin–orbit coupling.", "The remaining notes are on the crystal's structure and ground state.", "With spin–orbit coupling a gap in r²SCAN is usually too narrow, so it needn't be nearer the real one than the gap without."], "caution": "Some of these results are doubtful; see the notes after them.", "structure": {"cell": {"a": 6.979, "b": 7.625, "c": 9.215, "alpha": 107.25, "beta": 93.22, "gamma": 112.18}, "sites": [["Sr", "1a", 0, 0, 0], ["Bi", "2i", 0.1941, 0.6954, 0.6731], ["Bi", "2i", 0.3322, 0.1262, 0.5102], ["Bi", "2i", 0.4352, 0.7892, 0.0837], ["P", "2i", 0.0475, 0.2684, 0.7581], ["P", "2i", 0.3456, 0.3982, 0.2576], ["O", "2i", 0.0477, 0.7891, 0.4142], ["O", "2i", 0.1228, 0.8269, 0.1556], ["O", "2i", 0.1288, 0.261, 0.2782], ["O", "2i", 0.1493, 0.5005, 0.8333], ["O", "2i", 0.2123, 0.1779, 0.76], ["O", "2i", 0.3226, 0.9057, 0.9011], ["O", "2i", 0.353, 0.3261, 0.0844], ["O", "2i", 0.3737, 0.6196, 0.314], ["O", "2i", 0.4449, 0.9702, 0.6343], ["O", "2i", 0.4805, 0.6218, 0.6457]], "relaxed_in": "r²SCAN", "starting_structure": "a measured one from the Crystallography Open Database"}, "values": {"formation_energy_with_its_atom_put_in_its_element_eV": 6.64, "the_same_with_no_atom_moved_eV": 9.16, "element_as": "rhombohedral Bi (space group R-3m)", "change_of_net_moment_muB": 1.0}, "ground_state": {"method": "r²SCAN", "program": "dft", "energy_above_hull_meV_per_atom": 0, "magnetic_order": "none"}, "notes_on_the_results": {"notes": ["Of the sites that DFT relaxed, the cheapest is Bi1.", "Relaxing moves the nearest atoms: 5 O by between 0.24 Å inwards and 0.17 Å outwards. That counts only the distance from the site, and the whole move is up to 1.38 Å. The distances that shorten by 0.4 Å or more, to under 3.6 Å, are 1 O–O from 2.77 to 1.30 Å, 2 Bi–O from 2.70 to 2.26 Å, 1 Bi–O from 3.36 to 2.34 Å, 1 Bi–P from 3.66 to 3.14 Å, 2 Bi–P from 4.00 to 3.52 Å, 1 Bi–O from 4.60 to 3.35 Å and 6 more, which may include new bonds. One further Bi atom moves by 0.6 Å.", "The crystal's gap in r²SCAN is 4.15 eV, and the vacancy leaves 1.0 electrons in it, about 0.3 eV above the valence band, and 1.0 electrons in it, about 0.6 eV above the valence band, and 1.0 empty states in it, about 1.7 eV above the valence band.", "Many real oxides, nitrides and halides trap a hole on one or two anions beside a cation's vacancy, and a functional without exact exchange tends to spread it. So such a vacancy's empty levels may lie much deeper in the gap, and nothing here shows that it is a shallow acceptor.", "A learned potential (PET-OMat) gave DFT its first guesses. It also pushed the atoms around this vacancy to look for other minima, and the lowest that it reached in that way led DFT to the form that counts. Such a search can miss a still lower one. 16 further starting structures for DFT, on two of the sites, had a new bond between two of the vacancy's anions, or one anion moved into the empty site. Those gave no clearly lower form. Also relaxed: Bi1 from a starting structure with an anion in the empty site, 0.27 eV higher (its largest move is O's 1.63 Å, its shortest new contact is O–O at 1.33 Å and its highest filled level lies about 1.0 eV above the valence band); Bi2 from a starting structure with bonded anions, 0.28 eV higher (its largest move is O's 1.30 Å, its shortest new contact is O–O at 1.33 Å and its highest filled level lies about 0.6 eV above the valence band); Bi1 from a starting structure with bonded anions, 0.58 eV higher (its largest move is O's 1.88 Å and its shortest new contact is O–O at 1.34 Å); Bi1 from a starting structure with an anion in the empty site, 0.66 eV higher; Bi1 from a starting structure with an anion in the empty site, 0.75 eV higher; Bi2 from a starting structure with bonded anions, 0.76 eV higher; Bi2 from a pushed guess, 0.86 eV higher; Bi2 from a starting structure with an anion in the empty site, 0.92 eV higher; Bi1 from a starting structure with bonded anions, 0.96 eV higher; Bi3 from a pushed guess, 1.15 eV higher; Bi1 from the undistorted crystal, 1.23 eV higher; Bi2 from a starting structure with bonded anions, 1.30 eV higher; and 5 more.", "The remaining notes are on the crystal's structure and ground state.", "Without spin–orbit coupling, a wide gap in r²SCAN of an oxide of Bi is typically within about 10% of the measured edge of absorption."]}, "run_times": {"this_property": ["The learned potential PET-OMat, relaxations of a supercell with a vacancy (92 atoms, 3 defect positions): 5.6 min on 16 vCPUs (AMD EPYC).", "r²SCAN relaxation in a fixed cell, 49 runs (8 k-points): from 95 s (92 atoms, 12 steps) to 7.5 min (92 atoms, 31 steps) on 16 vCPUs, summing to 3.0 h.", "r²SCAN single point, 54 runs: from 11 s (31 atoms, 36 k-points) to 2.7 min (92 atoms, 8 k-points, spin-polarised) on 16 vCPUs, summing to 77 min.", "Together these used 70 vCPU-hours.", "Its runs, timed or not, include those on the perfect crystal, but not any shared ones behind its element's energy."]}}